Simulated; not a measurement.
{"property": "capture of carriers at a defect's level", "host": "α-quartz SiO₂", "formula": "SiO2", "space_group": "P3_221", "defect": "Ga on a site of Si next to N on a site of O", "symbol": "Ga_Si–N_O", "level": "(0/-1)", "series": ["Capture at the levels of Ga_Si–N_O in α-quartz SiO₂", "Capture at the (0/-1) level of Ga_Si in α-quartz SiO₂, alone and with a neighbouring defect", "Capture at the (0/-1) level of N_O in α-quartz SiO₂, alone and with a neighbouring defect"], "method": "Every value is calculated by DFT, and not measured, in our plane-wave PAW DFT code. Each is under its method's name: the screened hybrid HSE06; DD-r²SCAN, which is r²SCAN with a share of 1/ε∞ = 0.417 of unscreened exact exchange; the middle-range hybrid HISS; or plain r²SCAN, whose gap is too narrow. The cell has 144 sites, on r²SCAN's lattice, with one mean-value k-point and smooth cutoffs centred on 510 eV (HSE06 and HISS) and 540 eV (DD-r²SCAN and r²SCAN). Each charge's start came from a search of many sites, shapes and spins in r²SCAN and HSE06, on an earlier build. HSE06 relaxed those starts. To find two states that a downhill path joins, one charge's structure is then given the other charge and relaxed. Each method relaxed both states at those spins, and followed each along the line through the minima, with closed shells kept unpolarised. Lower electronic states were searched for at both minima's structures, and not at the other points. The points take a looser SCF tolerance than the default, which moved a test's energy by under 0.2 meV. Where the carrier leaves its orbital on the defect, the difference of the two curves is extended as a straight line. Levels have Kumagai and Oba's correction (Phys. Rev. B 89, 195205), and count from that method's own band edges. The ions beyond the cell are added, as a second vibration that a point charge displaces, to the relaxation energies, Huang–Rhys factors, light, barriers and cross-sections. Cross-sections follow Alkauskas, Yan and Van de Walle (Phys. Rev. B 90, 075202), on each method's anharmonic curves. All take HSE06's electron–phonon coupling with the bands within 26 meV of the edge, uncorrected for the cell's charge, and a point charge's Sommerfeld factor at HSE06's harmonic mean mass. That analysis is by our own code. There is no spin–orbit coupling, dispersion term, vibrational entropy or narrowing of the gap by vibrations.", "lab_check": {"result": "This kind missed most of the marks that were set before it was compared with measurements. Only its levels passed. The figures are HSE06's, mostly for Si, Ge and GaN, and no gate oxide or silicon nitride was checked.", "levels": "Passed in HSE06 and DD-r²SCAN, and missed in the other two. 55 of 57 were found, and missed by 0.13 eV on average (10% of the gap), and by up to 0.67. DD-r²SCAN's missed by 0.13, HISS's by 0.18 and r²SCAN's by 0.28. Differences within a host missed by 0.14 eV, which is 90% of their mean size, though those over 0.2 eV had the right sign in 93% of pairs. The only three in oxides (Ga₂O₃ and ZnO) were all about 0.4 eV too shallow (34 to 71% of their depth). HSE06's gaps of GaN and AlN are 8% too narrow, and the other hybrids' 5 to 16% too wide. Oxides' gaps may be further off.", "relaxation_energies": "Missed. 20 were too large by 0.17 eV on average (53% of the measured mean), as an offset and not a factor, and the other hybrids' were larger still. In GaN about 0.07 eV of that comes from how the measured ones are defined. Changes within a host were good to 28%, and those over 0.1 eV had the right sign in 96% of pairs. Ten phonon energies were 37% too low, largely as they leave out the ions beyond the cell.", "light": "Missed. All 16 energies were too low, by 0.45 eV on average (17%; DD-r²SCAN's missed by 12% and HISS's by 11%) and by up to 1.3 in ZnO, though changes over 0.2 eV within a host all had the right sign. Ten widths in GaN were within 11% on average, but their order was unreliable.", "cross_sections": "Missed badly. 30 of 44 got a value. The 16 that release under three times their relaxation energy were off by a median factor of 10, and by up to 10⁵. The other 14 were off by a median factor of about 6,000, and by up to 10¹⁰ or more, nearly all too low, as were all 7 at attractive centres.", "barriers": "Missed. The cross-sections' own had a value for only 11, which missed by 0.02 eV on average, or as much as their size. Of the 16 classical barriers on the curves, 8 were under 0.1 eV, and the rest were 0.12 to 2.3 eV. So a high barrier or a small cross-section here doesn't show that the real capture is slow."}, "known_error": "A random sample, of 69 levels of 25 defects, was repeated in HSE06 in a cell about twice as large, at one k-point. In gaps over 2 eV the levels moved by 0.3% of the gap on average, the relaxation energies by 1.5% of their mean and the barriers by 5% of theirs. In narrower gaps those were 1.3%, 7% and 27%, the last mostly in a few cases. Cross-sections typically moved under twofold, but at worst by over 10⁵ (in Ge). By the later, fuller set of those repeats, about one in nine distances between the minima, and one in seven Huang–Rhys factors, moved by 10% or more. Searching 26 crossings in all coordinates changed their barriers by about 20% of their mean, and lowered 5 by over 0.1 eV. In a small cell, VASP's HSE06 repeated 172 sums of the two relaxation energies to 0.3% of their mean in the wider gaps, and to 0.5% in the narrower. In one more it ended in another electronic state, and was 55% higher. A barrier that rests on an extended curve is rough. Searching 61 defects again, with three times the random moves, found a lower state at 7 of their 183 stable charges (4%).", "definitions": "Q is the mass-weighted distance along the straight line from the higher charge's minimum (x = 0) to the lower's (x = 1). A charge's relaxation energy is its energy at the other's structure above its own minimum. Its phonon energy is from the cell's curvature along Q about that minimum, and its Huang–Rhys factor counts the phonons in its relaxation. A barrier on the curves is the least classical energy at which the two states meet, with the carrier at its band's edge. Tunnelling or a crossing off the line can make a real activation energy far lower, and a repulsive centre's field adds to it. Marcus's is (released − λ)²/4λ, for the mean relaxation energy λ, where the two are within twofold. A capture is inverted if it releases more than the final charge's relaxation energy. Light's energies are vertical ones, between the level and that band's edge. They're given where they lie in the gap and both charges keep the carrier on the defect, and don't show that it glows. A width is at half height, for a Gaussian. It takes one vibration along the line for all those in the cell, and so is narrower than they would give wherever soft and stiff ones both take part. A cross-section is for direct capture by many phonons alone, into one final structure, and is the coefficient over √(3kT/m), with the density-of-states mass. It leaves out capture through excited or hydrogen-like states, other vibrations, Auger capture and light, so a real one can be far larger. The carrier is taken to be in its band, though many oxides trap holes by themselves. A host's atom between the sites, with an empty site beside it, has sometimes just swung aside by about 1 Å, with its bonds whole. A small v is a vacancy.", "notes_with_values_in_HSE06_unless_they_name_another_method": ["Some of these results are doubtful; see the notes after them."], "band_gap_eV": {"HSE06": 7.82, "DD-r²SCAN": 10.58, "HISS": 8.97, "r²SCAN": 6.61}, "level_above_valence_band_eV": {"HSE06": 2.95, "DD-r²SCAN": 4.79, "HISS": 3.69, "r²SCAN": 2.08}, "distance_between_the_minima_u½Å": {"HSE06": 3.45, "DD-r²SCAN": 3.4, "HISS": 3.43, "r²SCAN": 3.31}, "longest_move_of_an_atom_Å": {"HSE06": 0.34, "DD-r²SCAN": 0.33, "HISS": 0.33, "r²SCAN": 0.33}, "part_of_each_relaxation_energy_from_ions_beyond_the_cell_eV": 0.33, "states": [{"charge": 0, "net_spin_μB": 2, "structure_in_HSE06": "One Ga lies 0.37 Å from a 4-fold site of Si, with 3 O at 1.76 to 1.78 Å and 1 N at 2.00 Å. One N lies on a 2-fold site of O, with 1 Si at 1.77 Å and 1 Ga at 2.00 Å. Those two atoms are 2.00 Å apart.", "relaxation_energy_eV": {"HSE06": 1.42, "DD-r²SCAN": 1.6, "HISS": 1.57, "r²SCAN": 1.18}, "phonon_energy_meV": {"HSE06": 28, "DD-r²SCAN": 30, "HISS": 29, "r²SCAN": 27}, "Huang_Rhys_factor": {"HSE06": 42.0, "DD-r²SCAN": 45.0, "HISS": 45.0, "r²SCAN": 34.0}}, {"charge": -1, "net_spin_μB": 1, "structure_in_HSE06": "One Ga lies on a 4-fold site of Si, with 3 O at 1.81 to 1.82 Å and 1 N at 1.87 Å. One N lies 0.32 Å from a 2-fold site of O, with 1 Si at 1.69 Å and 1 Ga at 1.87 Å. Those two atoms are 1.87 Å apart.", "relaxation_energy_eV": {"HSE06": 1.66, "DD-r²SCAN": 1.75, "HISS": 1.74, "r²SCAN": 1.53}, "phonon_energy_meV": {"HSE06": 31, "DD-r²SCAN": 33, "HISS": 33, "r²SCAN": 31}, "Huang_Rhys_factor": {"HSE06": 45.0, "DD-r²SCAN": 45.0, "HISS": 46.0, "r²SCAN": 41.0}}], "electron_capture": {"reaction": "Ga_Si–N_O(0) + e⁻ → Ga_Si–N_O(-1)", "centre": "neutral", "energy_released_eV": {"HSE06": 4.87, "DD-r²SCAN": 5.79, "HISS": 5.29, "r²SCAN": 4.53}, "barrier_rests_on_an_extended_curve_in": "HSE06, DD-r²SCAN, HISS and r²SCAN", "Marcus's_barrier_eV": {"HSE06": 1.8, "DD-r²SCAN": "over 2.5", "HISS": 1.99, "r²SCAN": 1.86}, "emitted_light_eV": {"HSE06": 3.21, "DD-r²SCAN": 4.04, "HISS": 3.55, "r²SCAN": 3.0}, "its_width_at_0_K_eV": {"HSE06": 0.67, "DD-r²SCAN": 0.69, "HISS": 0.69, "r²SCAN": 0.66}, "absorbed_light_that_frees_the_carrier_eV": {"HSE06": 6.29, "DD-r²SCAN": 7.39, "HISS": 6.85, "r²SCAN": 5.71}, "direct_multiphonon_cross_section_at_300_K_cm²": {"HSE06": "under 1e-24", "DD-r²SCAN": "under 1e-24", "HISS": "under 1e-24", "r²SCAN": "under 1e-24"}, "in_HSE06": {"coupling_eV_per_u½Å": 0.033, "coupling_taken_at": "Ga_Si–N_O(-1)", "Sommerfeld_factor_at_300_K": 1.0}}, "hole_capture": {"reaction": "Ga_Si–N_O(-1) + h⁺ → Ga_Si–N_O(0)", "centre": "attractive", "energy_released_eV": {"HSE06": 2.95, "DD-r²SCAN": 4.79, "HISS": 3.69, "r²SCAN": 2.08}, "barrier_rests_on_an_extended_curve_in": "HSE06 and DD-r²SCAN", "Marcus's_barrier_eV": {"HSE06": 0.32, "DD-r²SCAN": 1.46, "HISS": 0.63, "r²SCAN": 0.1}, "emitted_light_eV": {"HSE06": 1.53, "DD-r²SCAN": 3.19, "HISS": 2.12, "r²SCAN": 0.9}, "its_width_at_0_K_eV": {"HSE06": 0.6, "DD-r²SCAN": 0.65, "HISS": 0.64, "r²SCAN": 0.55}, "absorbed_light_that_frees_the_carrier_eV": {"HSE06": 4.61, "DD-r²SCAN": 6.54, "HISS": 5.43, "r²SCAN": 3.61}, "doubts_on_the_cross_section": "With the coupling at Ga_Si–N_O(-1) instead, HSE06 gives 8.1e-19 cm². An attractive centre often captures much faster through its hydrogen-like states.", "direct_multiphonon_cross_section_at_300_K_cm²": {"HSE06": 1.1e-17, "DD-r²SCAN": "under 1e-24", "HISS": 2.9e-20, "r²SCAN": 2.5e-15}, "in_HSE06": {"coupling_eV_per_u½Å": 0.0099, "coupling_taken_at": "Ga_Si–N_O(0)", "Sommerfeld_factor_at_300_K": 63.0, "coefficient_at_300_K_cm³_per_s": 6.2e-11, "cross_section_cm²": {"150 K": 8.1e-18, "450 K": 2.1e-17}, "its_activation_energy_near_300_K_eV": 0.03}}, "agreement_between_methods": {"the_level_lies": {"in the gap's lower half": "HSE06, DD-r²SCAN, HISS and r²SCAN"}, "the_lower_barrier_on_the_curves_is": {"the hole's": "HSE06, DD-r²SCAN, HISS and r²SCAN"}, "the_electron's_capture_is": {"inverted": "HSE06, DD-r²SCAN, HISS and r²SCAN"}, "the_hole's_capture_is": {"inverted": "HSE06, DD-r²SCAN, HISS and r²SCAN"}, "range_of_λ_among_the_hybrids_as_percent_of_its_mean": 8}, "atoms_in_HSE06": {"orbital_that_takes_the_carrier": "By Löwdin's projections at x = 0.5 and one k-point, which can make like atoms differ, it has 80% on N1 (mostly p) and 6% on O3 (mostly p), and 0% on the half of the atoms that is furthest from the defect.", "bonds_and_near_distances_that_change_most_Å_from_0_to_-1": ["Ga1–N1 2.002 → 1.868", "Si1–N1 1.774 → 1.685", "O1–Ga1 1.760 → 1.811", "O2–Ga1 1.775 → 1.815", "O4–Si1 1.592 → 1.627", "Si1–O5 1.591 → 1.626"], "columns": "atom | place at x = 0, in Å from the defect's middle | move to x = 1, in Å | moments at x = 0 and 1, in μB | Bader charges likewise", "nearest_atoms": ["Ga1 | 0.65 0.30 -0.69 | -0.21 -0.09 0.20 | 0.05 0.04 | 2.02 1.99", "N1 | -0.65 -0.30 0.69 | 0.13 -0.23 0.23 | 1.64 0.79 | -0.79 -1.42", "Si1 | -2.26 -0.09 1.42 | 0.15 -0.07 -0.06 | 0.10 0.08 | 3.31 3.29", "O3 | -0.21 1.80 -1.11 | 0.04 0.00 -0.01 | 0.04 0.00 | -1.51 -1.55", "O4 | -3.14 0.40 0.18 | 0.07 -0.02 -0.03 | 0.03 0.01 | -1.66 -1.68", "O5 | -2.05 1.03 2.54 | 0.00 -0.03 -0.03 | 0.04 0.03 | -1.66 -1.67"]}, "curves_in_HSE06": {"columns": "x | Q in u½Å | the cell's energy in eV above its own minimum, of Ga_Si–N_O(0) | of Ga_Si–N_O(-1). Brackets mark a point that the curve leaves out, as one charge's electrons are changing their state there or before it, and a dash one that wasn't obtained.", "points": ["-1.50 | -5.18 | 2.603 | –", "-1.11 | -3.82 | 1.403 | –", "-0.73 | -2.51 | 0.603 | (3.655)", "-0.35 | -1.22 | 0.142 | 2.367", "0.00 | 0.00 | 0.000 | 1.328", "0.25 | 0.86 | 0.070 | 0.760", "0.50 | 1.73 | 0.279 | 0.344", "0.75 | 2.59 | 0.622 | 0.087", "1.00 | 3.45 | 1.091 | 0.000", "1.32 | 4.55 | 1.833 | 0.145", "1.64 | 5.68 | (2.684) | 0.605", "1.97 | 6.82 | – | 1.404", "2.32 | 8.01 | – | 2.604"]}, "host_crystal": {"primitive_cell_Å": ["4.9192 0.0000 0.0000", "-2.4596 4.2602 0.0000", "0.0000 0.0000 5.4160"], "supercell_matrix": [[-2, 1, 0], [-2, -3, 0], [2, 1, 2]], "nearest_image_Å": 13, "means_over_directions_in_r²SCAN": {"optical_permittivity": 2.4, "static_permittivity": 4.5, "mean_longitudinal_optical_phonon_meV": 124}, "masses_of_one_band_and_valley_in_HSE06": {"electron": {"density_of_states": 0.49, "harmonic_mean": 0.49}, "hole": {"density_of_states": 4.2, "harmonic_mean": 3.0}}}, "notes_on_the_results": {"notes_with_values_in_HSE06_unless_they_name_another_method": ["A level that involves a strongly relaxed state can depend on the cell. "]}, "run_times": ["HSE06 relaxation and search for lower electronic states in our DFT code, 3 runs (144 atoms): 25 to 30 s each on one H100.", "HSE06 in our DFT code: both charges' relaxations, the points of both curves, and the searches for lower electronic states (144 atoms): 174 s on one H100.", "HSE06 relaxation of the perfect supercell, and band edges in the primitive cell, in our DFT code (144 atoms): 15 s on one H200.", "HSE06 electron–phonon couplings with the band edges in our DFT code (144 atoms): 145 s on one H100.", "DD-r²SCAN in our DFT code: both charges' relaxations, the points of both curves, and the searches for lower electronic states (144 atoms): 264 s on one H100.", "DD-r²SCAN relaxation of the perfect supercell, and band edges in the primitive cell, in our DFT code (144 atoms): 14 s on one H200.", "HISS in our DFT code: both charges' relaxations, the points of both curves, and the searches for lower electronic states (144 atoms): 284 s on one H100.", "HISS relaxation of the perfect supercell, and band edges in the primitive cell, in our DFT code (144 atoms): 24 s on one H200.", "r²SCAN in our DFT code: both charges' relaxations, the points of both curves, and the searches for lower electronic states (144 atoms): 827 s on 32 vCPUs (Intel Xeon 6975P-C).", "r²SCAN relaxation of the perfect supercell, and band edges in the primitive cell, in our DFT code (144 atoms): 10 s on 32 vCPUs (AMD EPYC)."]}